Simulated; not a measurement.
{"formula": "Ba3AgGa2", "space_group": "Cmmm", "property": "electric field gradients and quadrupole couplings", "method": {"name": "r²SCAN", "program": "dft", "known_error": "In our tests on 74 crystals, 83 quadrupole couplings of various elements lay typically 10% from the measured ones, and within 25% four times in five, though small ones can be far off."}, "notes": ["The gradients are for atoms at rest. Vzz is the tensor's principal value of largest size. A coupling is the size of eQVzz/h, for the isotope's tabulated quadrupole moment Q (Stone, IAEA, INDC(NDS)-0833, 2021). A site's number counts its element's sites in the structure's order."], "caution": "Some of these results are doubtful; see the notes after them.", "values": {"sites": {"Ba1": {"Vzz_1e21_V_per_m2": 3.67, "asymmetry": 0.53, "isotope": "137Ba", "quadrupole_coupling_size_MHz": 20.9, "highest_NQR_line_MHz": 10.9}, "Ba2": {"Vzz_1e21_V_per_m2": 1.67, "asymmetry": 0.44, "isotope": "137Ba", "quadrupole_coupling_size_MHz": 9.55, "highest_NQR_line_MHz": 4.93}, "Ag": {"Vzz_1e21_V_per_m2": -2.18, "asymmetry": 0.85}, "Ga": {"Vzz_1e21_V_per_m2": -1.32, "asymmetry": 0.48, "Vzz_axis": "along b", "isotope": "69Ga", "quadrupole_coupling_size_MHz": 5.46, "highest_NQR_line_MHz": 2.83}}}, "structure": {"cell": {"a": 5.704, "b": 17.29, "c": 4.122}, "sites": [["Ba", "2a", 0, 0, 0], ["Ba", "4i", 0, 0.3369, 0], ["Ag", "2c", 0.5, 0, 0.5], ["Ga", "4j", 0, 0.1774, 0.5]], "relaxed_in": "r²SCAN", "starting_structure": "a guess, made by putting other elements into a known structure and scaling its cell"}, "ground_state": {"method": "r²SCAN", "program": "dft", "energy_above_hull_meV_per_atom": 94, "magnetic_order": "none"}, "notes_on_the_results": {"notes": ["By Löwdin's projections, Ga's p orbital along the axis of Vzz holds 0.70 electrons, and the two across it 0.65 each on average. These counts move charge from anions to cations, so they compare only between sites with like neighbours, and to about 0.03 electron. In our tests an imbalance of under 0.2 electron followed the gradient poorly.", "At Ba1, Ba2 and Ag, a coarser mesh of k-points may change the gradient by up to a quarter, or by 0.04 × 10²¹ V/m² where it is small.", "Where the asymmetry is near 1, Vzz's sign and axis say little."]}, "run_times": {"this_property": ["r²SCAN single point with electric field gradients, 2 runs (6 atoms): 11 s (936 k-points) and 15 s (1,950 k-points) on 16 vCPUs (AMD EPYC).", "r²SCAN single point (6 atoms, 432 k-points): 23 s on 4 vCPUs (AMD EPYC).", "Together these used 8.5 vCPU-minutes."]}}